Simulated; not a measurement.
{"formula": "CsPrZnTe3", "space_group": "Cmcm", "property": "electric field gradients and quadrupole couplings", "method": {"name": "r²SCAN+rVV10", "program": "our DFT code", "known_error": "In our tests on 74 crystals, 83 quadrupole couplings of various elements lay typically 10% from the measured ones, and within 25% four times in five, though small ones can be far off."}, "notes": ["The gradients are for atoms at rest. Vzz is the tensor's principal value of largest size. A coupling is the size of eQVzz/h, for the isotope's tabulated quadrupole moment Q (Stone, IAEA, INDC(NDS)-0833, 2021). A site's number counts its element's sites in the structure's order.", "Spin–orbit coupling is left out, which can move the gradients at and beside Te. In our tests it moved some heavy elements' by next to nothing, and Bi's in Bi₂Se₃ by over half.", "Any hyperfine field from the 4f moments of Pr is left out.", "The remaining notes are on the crystal's structure and ground state.", "Pr is calculated as trivalent, with its 4f electrons held in the core, so their moment and levels are left out. Its PAW file is pslibrary's, regenerated with an added f projector that was set by agreement with VASP.", "The gap in r²SCAN+rVV10 is typically 20 to 30% too narrow, by our tests.", "With spin–orbit coupling a gap in r²SCAN+rVV10 is usually too narrow, so it needn't be nearer the real one than the gap without.", "The ground state's values with spin–orbit coupling are our DFT code's without it, plus the changes that VASP finds in r²SCAN, since our DFT code can't add it with our PAW files that hold 4f electrons in the core."], "caution": "The crystal's structure or ground state is in some doubt; see the notes after the results.", "values": {"sites": {"Cs": {"Vzz_1e21_V_per_m2": 2.15, "asymmetry": 0.78, "isotope": "133Cs", "quadrupole_coupling_size_MHz": 0.178, "highest_NQR_line_MHz": 0.036}, "Pr": {"Vzz_1e21_V_per_m2": null}, "Zn": {"Vzz_1e21_V_per_m2": -3.12, "asymmetry": 0.45, "Vzz_axis": "along c", "isotope": "67Zn", "quadrupole_coupling_size_MHz": 9.19, "highest_NQR_line_MHz": 2.66}, "Te1": {"Vzz_1e21_V_per_m2": 19.2, "asymmetry": 0.68}, "Te2": {"Vzz_1e21_V_per_m2": 25.7, "asymmetry": 0.08}}}, "structure": {"cell": {"a": 4.498, "b": 16.671, "c": 12.006}, "sites": [["Cs", "4c", 0, 0.2576, 0.25], ["Pr", "4a", 0, 0, 0], ["Zn", "4c", 0, 0.5409, 0.25], ["Te", "4c", 0, 0.9417, 0.25], ["Te", "8f", 0, 0.3729, 0.565]], "relaxed_in": "r²SCAN+rVV10", "starting_structure": "a measured one from the Crystallography Open Database"}, "ground_state": {"method": "r²SCAN+rVV10", "program": "our DFT code", "energy_above_hull_meV_per_atom": 0, "magnetic_order_without_4f_moments": "none"}, "notes_on_the_results": {"notes": ["In 10²¹ V/m², Vzz comes out as +3.84 (asymmetry 0.33) at Pr. That isn't given as a value, since the 4f electrons are frozen as a round shell, which leaves out their own gradient.", "The remaining notes are on the crystal's structure and ground state.", "The ground state's band edges weren't searched for again with spin–orbit coupling, so its gap with that may be too wide."]}, "run_times": {"this_property": ["Our DFT code, r²SCAN+rVV10 single point with electric field gradients (12 atoms, 96 k-points): 62 s on 4 vCPUs (AMD EPYC)."]}}